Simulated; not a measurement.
{"formula": "CsSn3Br7", "space_group": "C2/m", "property": "relaxed structure and formation energy", "method": {"name": "r²SCAN+rVV10", "program": "our DFT code"}, "notes": ["A learned potential took the relaxation's first steps, and DFT finished it. No distortion of lower symmetry was looked for, except any that an order of spins or orbitals brings, so the crystal may be unstable against one.", "The values with spin–orbit coupling rest on a further run, with no atom moved. All the others leave it out. In our tests on six compounds, our DFT code and VASP differed by 0.01 eV per atom on average in the coupling's effect on the formation energy.", "The hull is built from a list of measured and predicted phases of these elements, in the same method. Most of those were relaxed by a learned potential and then loosely by DFT, which in a few left the potential's cell as it was.", "A label such as Sn1 counts that element's sites, in the structure's order.", "The formation energy is relative to bcc Cs, grey Sn and solid Br₂.", "Our list of phases has no other structure of this formula, so none was compared.", "The gap of a halide in r²SCAN+rVV10 is typically 25 to 35% too narrow, by our tests."], "structure": {"cell": {"a": 9.383, "b": 10.805, "c": 7.336, "beta": 103.14}, "sites": [["Cs", "2a", 0, 0, 0], ["Sn", "2b", 0, 0.5, 0], ["Sn", "4h", 0, 0.2749, 0.5], ["Br", "2c", 0, 0, 0.5], ["Br", "4i", 0.3459, 0, 0.3086], ["Br", "8j", 0.1842, 0.3017, 0.2187]], "relaxed_in": "r²SCAN+rVV10", "before_relaxation": {"source": "a calculated one from the Alexandria database", "space_group": "C2/m", "cell": {"a": 9.9, "b": 10.934, "c": 7.555, "beta": 106.05}, "sites": [["Cs", "2a", 0, 0, 0], ["Sn", "2b", 0, 0.5, 0], ["Sn", "4h", 0, 0.2754, 0.5], ["Br", "2c", 0, 0, 0.5], ["Br", "4i", 0.3516, 0, 0.2952], ["Br", "8j", 0.1736, 0.2992, 0.2293]]}}, "values": {"formation_energy_eV_per_atom": -1.027, "energy_above_hull_meV_per_atom": 58, "cohesive_energy_eV_per_atom": 2.99, "band_gap_eV": 2.1, "gap_is_direct": false, "least_direct_gap_eV": 2.21, "density_g_per_cm3": 4.81, "volume_Å3_per_atom": 32.92, "magnetic_order": "none", "formation_energy_with_spin_orbit_eV_per_atom": -1.017, "band_gap_with_spin_orbit_eV": 2.04, "least_direct_gap_with_spin_orbit_eV": 2.15, "dimensions_of_bonding": 3, "is_polar": false, "nearest_neighbours_Å": {"Sn–Br": 2.95, "Cs–Br": 3.51}, "neighbours": {"Cs": "12 Br at 3.51 to 4.26 Å [distorted CsBr₁₂ icosahedron]", "Sn1": "6 Br (2 at 2.95 and 4 at 2.98 Å) [SnBr₆ octahedron, angles 85 to 95°]", "Sn2": "7 Br at 2.97 to 3.31 Å [SnBr₇ pentagonal bipyramid]", "Br1": "2 Sn at 2.97 Å (180° apart) and 2 Cs at 3.67 Å", "Br2": "3 Sn (1 at 2.95 and 2 at 3.01 Å) and 1 Cs at 3.51 Å", "Br3": "3 Sn (1 at 2.98, 1 at 2.99 and 1 at 3.31 Å) and 2 Cs at 3.86 and 4.26 Å"}, "lowest_mixture_of_other_formulas": [{"formula": "CsSn2Br5", "space_group": "I4/mcm", "share_of_atoms": 0.727, "formation_energy_eV_per_atom": -1.18, "structure_is_from": "the Materials Project"}, {"formula": "SnBr2", "space_group": "Pnma", "share_of_atoms": 0.273, "formation_energy_eV_per_atom": -0.832, "structure_is_from": "the Materials Project"}], "energy_above_that_mixture_meV_per_atom": 58}, "notes_on_the_results": {"notes": ["Through its 6 Br, Sn1 shares edges with 4 Sn, and corners with 4 Sn (Sn–Br–Sn 147°). Through its 7 Br, Sn2 shares edges with 5 Sn, and corners with 3 Sn. That count leaves out Cs.", "No moments survive from a start with parallel spins.", "The band gap is indirect, from Γ to the zone-boundary point k = (0.5, 0.5, 0). The least direct gap lies at the zone-boundary point k = (0.5, 0.5, 0). Here k is in the reciprocal axes of the conventional cell."], "on_the_method": {"known_error": "On compounds with a large volume per atom in our tests, it missed measured formation enthalpies by 0.06 eV per atom and volumes by 1.7% on average. Its competing phases and elements may have used any of our builds. Put on one zero, their energies agreed within 0.13 meV per atom in nine of ten, but about one magnetic run in fifty ended in another state."}}, "run_times": {"relaxation_and_ground_state": ["The learned potential PET-MAD, first guess at the structure, which DFT may not use (11 atoms): 19 s on 4 vCPUs (Intel Xeon).", "Our DFT code, r²SCAN+rVV10 single point, 2 runs (11 atoms): 10 s (18 k-points) and 25 s (36 k-points, spin-polarised) on 4 vCPUs (Intel Xeon).", "Our DFT code, r²SCAN+rVV10 single point (11 atoms, 120 k-points): 11 s on 16 vCPUs (Intel Xeon).", "Our DFT code, r²SCAN+rVV10 relaxation (11 atoms, 36 k-points, 5 steps): 11 s on 16 vCPUs (Intel Xeon).", "Our DFT code, r²SCAN+rVV10 single point with band energies, 3 runs (11 atoms, 36 k-points): from 6 s (bands at 50 k-points) to 10 s (bands at 72 k-points) on 16 vCPUs (AMD EPYC), summing to 22 s.", "Our DFT code, r²SCAN+rVV10 single point with band energies (11 atoms, 36 k-points, bands at 11 k-points): 14 s on 4 vCPUs (Intel Xeon).", "Our DFT code, r²SCAN+rVV10+SOC single point with band energies (11 atoms, 18 k-points, bands at 12 k-points): 9 s on 16 vCPUs (Intel Xeon).", "Together these used 19 vCPU-minutes."]}}